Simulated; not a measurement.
{"material": "amorphous Al₀.₇Si₀.₃O₀.₆₆N₀.₆₆ on GaN", "family": "amorphous insulators on GaN and silicon carbide", "design": {"channel": "GaN", "host": "Al", "guest": "Si", "share": 0.3, "nitrogen": 0.5}, "what": "one periodic stack of amorphous Al₀.₇Si₀.₃O₀.₆₆N₀.₆₆ and GaN(0001), with two interfaces", "formula": "Al42Ga120H18N164O42Si18", "method": "Quenched from the melt with the learned potential PET-MAD, and partly relaxed in r²SCAN with the channel's inner planes held. The barriers use this stack's line-up, HSE06 edges for the channel, and dielectric-dependent PBE0 edges for the vibrating glass. The channel is two mirrored halves, whose backs are capped with hydrogen and face each other across a gap.", "check_against_measurements": {"summary": "Barriers for holes were compared with 18 photoemission values from three groups, mostly of simple oxides on GaN. A change of insulator within one group's values was 0.63 eV off, against 1.03 eV for predicting no change, but among the metal oxides alone it was hardly better than predicting no change. Barriers for electrons failed the same check (1.6 eV off, no better than no change), and oxynitrides, the interface's own dipole and the other properties are unchecked.", "properties": {"barrier for holes": {"bar": "missed, with an error in a change of 0.63 eV, where 0.5 was allowed and predicting no change gives 1.03", "least_change_taken_as_resolved": "0.65 eV"}}, "failed": {"barrier for electrons": "an error in a change of 1.63 eV, against a bar of 0.50 and 1.60 for predicting no change"}}, "known_limit": "Against 12 measured cases on GaN and SiC, ten of this method's conduction edges were within about 0.8 eV, as often high as low. MgO's was about 3 eV too low, and that of an oxide of Al and Ti 1.5 eV too high. So a change in the barrier for electrons between insulators was no better than predicting none.", "caveats": ["By our own rule, a cell is partly crystallised if its cations' strongest Bragg peak is over half a perfect crystal's. Glassy ones have 0.15 to 0.4 of it, and some lie between.", "The hybrid's gaps of these glasses can miss those of real films by about 2 eV either way. Silica's is 9.9 eV against a measured 8.9 (Afanas'ev and Stesmans, 2000), and MgO's barriers on GaN are 2.3 eV for holes and 0.1 for electrons, against a measured 1.2 and 2.8 (Supardan and colleagues, 2019)."], "against_photoemission": "This very pair wasn't compared. In the check's Al₂O₃ on GaN, the insulator's conduction edge over the channel's valence edge is 0.13 eV above the median of 3 series of measurements (whose values span 0.8 eV), and the barrier for holes is within 0.1 eV of the median of 2 series of measurements (whose values span 0.8 eV). Nitrogen moves the valence edge, and this design may miss by another amount.", "quench_ps": 13.8, "partly_crystallised": false, "strongest_bragg_peak_of_the_cations": 0.164, "barriers_ev": {"electrons": 1.636, "holes": 0.584}, "r2scan_gap_at_one_k_point_ev": 1.729, "largest_force_left_ev_angstrom": 0.117, "structure_from_learned_potential": {"lattice_angstrom": [[9.567, 5.524, 0.0], [-9.567, 5.524, 0.0], [0.0, 0.0, 45.694]], "sites_fractional": [["Ga", 0.0104, 0.5097, 0.6107], ["Ga", 0.1747, 0.8382, 0.6145], ["Ga", 0.008, 0.0018, 0.616], ["Ga", 0.173, 0.3356, 0.6144], ["Ga", 0.342, 0.6758, 0.6128], ["Ga", 0.3429, 0.1697, 0.6152], ["Ga", 0.507, 0.5056, 0.6158], ["Ga", 0.6718, 0.837, 0.6155], ["Ga", 0.5108, 0.0065, 0.6126], ["Ga", 0.6766, 0.3392, 0.6129], ["Ga", 0.8359, 0.6731, 0.611], ["Ga", 0.8495, 0.1724, 0.6142], ["N", 0.1772, 0.6754, 0.5993], ["N", 0.3391, 0.0047, 0.5995], ["N", 0.1744, 0.1699, 0.6007], ["N", 0.339, 0.5052, 0.6017], ["N", 0.5084, 0.838, 0.5993], ["N", 0.5062, 0.3384, 0.6005], ["N", 0.6653, 0.6701, 0.5992], ["N", 0.8399, 0.9995, 0.6009], ["N", 0.6794, 0.1724, 0.5995], ["N", 0.8405, 0.5072, 0.5986], ["N", 0.0083, 0.8373, 0.6], ["N", 0.0141, 0.3443, 0.5982], ["Ga", 0.1683, 0.6684, 0.5566], ["Ga", 0.3338, 0.0009, 0.5572], ["Ga", 0.1675, 0.1667, 0.5578], ["Ga", 0.3338, 0.5003, 0.5578], ["Ga", 0.5017, 0.8342, 0.557], ["Ga", 0.5002, 0.3338, 0.5576], ["Ga", 0.6653, 0.6671, 0.557], ["Ga", 0.8339, 0.9994, 0.5579], ["Ga", 0.6686, 0.1674, 0.5572], ["Ga", 0.8336, 0.5005, 0.5564], ["Ga", 0.0017, 0.8346, 0.5573], ["Ga", 0.0017, 0.3341, 0.5564], ["N", 0.0, 0.5, 0.5432], ["N", 0.1667, 0.8333, 0.5432], ["N", 0.0, 0.0, 0.5432], ["N", 0.1667, 0.3333, 0.5432], ["N", 0.3333, 0.6667, 0.5432], ["N", 0.3333, 0.1667, 0.5432], ["N", 0.5, 0.5, 0.5432], ["N", 0.6667, 0.8333, 0.5432], ["N", 0.5, 0.0, 0.5432], ["N", 0.6667, 0.3333, 0.5432], ["N", 0.8333, 0.6667, 0.5432], ["N", 0.8333, 0.1667, 0.5432], ["Ga", 0.0, 0.5, 0.5004], ["Ga", 0.1667, 0.8333, 0.5004], ["Ga", 0.0, 0.0, 0.5004], ["Ga", 0.1667, 0.3333, 0.5004], ["Ga", 0.3333, 0.6667, 0.5004], ["Ga", 0.3333, 0.1667, 0.5004], ["Ga", 0.5, 0.5, 0.5004], ["Ga", 0.6667, 0.8333, 0.5004], ["Ga", 0.5, 0.0, 0.5004], ["Ga", 0.6667, 0.3333, 0.5004], ["Ga", 0.8333, 0.6667, 0.5004], ["Ga", 0.8333, 0.1667, 0.5004], ["N", 0.1667, 0.6667, 0.4863], ["N", 0.3333, 1.0, 0.4863], ["N", 0.1667, 0.1667, 0.4863], ["N", 0.3333, 0.5, 0.4863], ["N", 0.5, 0.8333, 0.4863], ["N", 0.5, 0.3333, 0.4863], ["N", 0.6667, 0.6667, 0.4863], ["N", 0.8333, 1.0, 0.4863], ["N", 0.6667, 0.1667, 0.4863], ["N", 0.8333, 0.5, 0.4863], ["N", 0.0, 0.8333, 0.4863], ["N", 1.0, 0.3333, 0.4863], ["Ga", 0.1667, 0.6667, 0.4435], ["Ga", 0.3333, 1.0, 0.4435], ["Ga", 0.1667, 0.1667, 0.4435], ["Ga", 0.3333, 0.5, 0.4435], ["Ga", 0.5, 0.8333, 0.4435], ["Ga", 0.5, 0.3333, 0.4435], ["Ga", 0.6667, 0.6667, 0.4435], ["Ga", 0.8333, 1.0, 0.4435], ["Ga", 0.6667, 0.1667, 0.4435], ["Ga", 0.8333, 0.5, 0.4435], ["Ga", 0.0, 0.8333, 0.4435], ["Ga", 1.0, 0.3333, 0.4435], ["N", 0.0, 0.5, 0.4295], ["N", 0.1667, 0.8333, 0.4295], ["N", 0.0, 0.0, 0.4295], ["N", 0.1667, 0.3333, 0.4295], ["N", 0.3333, 0.6667, 0.4295], ["N", 0.3333, 0.1667, 0.4295], ["N", 0.5, 0.5, 0.4295], ["N", 0.6667, 0.8333, 0.4295], ["N", 0.5, 0.0, 0.4295], ["N", 0.6667, 0.3333, 0.4295], ["N", 0.8333, 0.6667, 0.4295], ["N", 0.8333, 0.1667, 0.4295], ["Ga", 0.0, 0.5, 0.3867], ["Ga", 0.1667, 0.8333, 0.3867], ["Ga", 0.0, 0.0, 0.3867], ["Ga", 0.1667, 0.3333, 0.3867], ["Ga", 0.3333, 0.6667, 0.3867], ["Ga", 0.3333, 0.1667, 0.3867], ["Ga", 0.5, 0.5, 0.3867], ["Ga", 0.6667, 0.8333, 0.3867], ["Ga", 0.5, 0.0, 0.3867], ["Ga", 0.6667, 0.3333, 0.3867], ["Ga", 0.8333, 0.6667, 0.3867], ["Ga", 0.8333, 0.1667, 0.3867], ["N", 0.1667, 0.6667, 0.3727], ["N", 0.3333, 1.0, 0.3727], ["N", 0.1667, 0.1667, 0.3727], ["N", 0.3333, 0.5, 0.3727], ["N", 0.5, 0.8333, 0.3727], ["N", 0.5, 0.3333, 0.3727], ["N", 0.6667, 0.6667, 0.3727], ["N", 0.8333, 1.0, 0.3727], ["N", 0.6667, 0.1667, 0.3727], ["N", 0.8333, 0.5, 0.3727], ["N", 0.0, 0.8333, 0.3727], ["N", 1.0, 0.3333, 0.3727], ["H", 0.3333, 1.0, 0.3504], ["H", 0.1667, 0.1667, 0.3504], ["H", 0.3333, 0.5, 0.3504], ["H", 0.5, 0.8333, 0.3504], ["H", 0.6667, 0.6667, 0.3504], ["H", 0.6667, 0.1667, 0.3504], ["H", 0.8333, 0.5, 0.3504], ["H", 0.0, 0.8333, 0.3504], ["H", 1.0, 0.3333, 0.3504], ["Ga", 0.9964, 0.4987, 0.0014], ["Ga", 0.177, 0.8329, 0.9983], ["Ga", 0.999, 0.0084, 0.9957], ["Ga", 0.1659, 0.3334, 0.0033], ["Ga", 0.3292, 0.6634, 0.0041], ["Ga", 0.3221, 0.1584, 0.9974], ["Ga", 0.4979, 0.4977, 0.9999], ["Ga", 0.6647, 0.8312, 0.005], ["Ga", 0.5032, 0.0054, 0.002], ["Ga", 0.661, 0.3363, 0.9956], ["Ga", 0.8354, 0.6696, 0.0002], ["Ga", 0.8259, 0.1632, 0.9988], ["N", 0.1629, 0.6641, 0.0154], ["N", 0.3346, 0.0011, 0.0149], ["N", 0.1627, 0.1651, 0.0139], ["N", 0.3337, 0.4988, 0.0157], ["N", 0.4965, 0.8339, 0.0147], ["N", 0.4916, 0.3277, 0.0124], ["N", 0.6653, 0.6624, 0.015], ["N", 0.8336, 0.0012, 0.0145], ["N", 0.6681, 0.1737, 0.014], ["N", 0.829, 0.5, 0.0133], ["N", 0.0067, 0.8399, 0.0104], ["N", 0.9954, 0.3296, 0.0137], ["Ga", 0.1656, 0.667, 0.0575], ["Ga", 0.3333, 0.0005, 0.0569], ["Ga", 0.1666, 0.1652, 0.0566], ["Ga", 0.3342, 0.4995, 0.0579], ["Ga", 0.4994, 0.8343, 0.0578], ["Ga", 0.4989, 0.3314, 0.0555], ["Ga", 0.6664, 0.6648, 0.0575], ["Ga", 0.8355, 0.0019, 0.0569], ["Ga", 0.6677, 0.1688, 0.0565], ["Ga", 0.8315, 0.4992, 0.0563], ["Ga", 0.0019, 0.8354, 0.0552], ["Ga", 0.9987, 0.3325, 0.0569], ["N", 0.0, 0.5, 0.0708], ["N", 0.1667, 0.8333, 0.0708], ["N", 0.0, 0.0, 0.0708], ["N", 0.1667, 0.3333, 0.0708], ["N", 0.3333, 0.6667, 0.0708], ["N", 0.3333, 0.1667, 0.0708], ["N", 0.5, 0.5, 0.0708], ["N", 0.6667, 0.8333, 0.0708], ["N", 0.5, 0.0, 0.0708], ["N", 0.6667, 0.3333, 0.0708], ["N", 0.8333, 0.6667, 0.0708], ["N", 0.8333, 0.1667, 0.0708], ["Ga", 0.0, 0.5, 0.1137], ["Ga", 0.1667, 0.8333, 0.1137], ["Ga", 0.0, 0.0, 0.1137], ["Ga", 0.1667, 0.3333, 0.1137], ["Ga", 0.3333, 0.6667, 0.1137], ["Ga", 0.3333, 0.1667, 0.1137], ["Ga", 0.5, 0.5, 0.1137], ["Ga", 0.6667, 0.8333, 0.1137], ["Ga", 0.5, 0.0, 0.1137], ["Ga", 0.6667, 0.3333, 0.1137], ["Ga", 0.8333, 0.6667, 0.1137], ["Ga", 0.8333, 0.1667, 0.1137], ["N", 0.1667, 0.6667, 0.1277], ["N", 0.3333, 1.0, 0.1277], ["N", 0.1667, 0.1667, 0.1277], ["N", 0.3333, 0.5, 0.1277], ["N", 0.5, 0.8333, 0.1277], ["N", 0.5, 0.3333, 0.1277], ["N", 0.6667, 0.6667, 0.1277], ["N", 0.8333, 1.0, 0.1277], ["N", 0.6667, 0.1667, 0.1277], ["N", 0.8333, 0.5, 0.1277], ["N", 0.0, 0.8333, 0.1277], ["N", 1.0, 0.3333, 0.1277], ["Ga", 0.1667, 0.6667, 0.1705], ["Ga", 0.3333, 1.0, 0.1705], ["Ga", 0.1667, 0.1667, 0.1705], ["Ga", 0.3333, 0.5, 0.1705], ["Ga", 0.5, 0.8333, 0.1705], ["Ga", 0.5, 0.3333, 0.1705], ["Ga", 0.6667, 0.6667, 0.1705], ["Ga", 0.8333, 1.0, 0.1705], ["Ga", 0.6667, 0.1667, 0.1705], ["Ga", 0.8333, 0.5, 0.1705], ["Ga", 0.0, 0.8333, 0.1705], ["Ga", 1.0, 0.3333, 0.1705], ["N", 0.0, 0.5, 0.1845], ["N", 0.1667, 0.8333, 0.1845], ["N", 0.0, 0.0, 0.1845], ["N", 0.1667, 0.3333, 0.1845], ["N", 0.3333, 0.6667, 0.1845], ["N", 0.3333, 0.1667, 0.1845], ["N", 0.5, 0.5, 0.1845], ["N", 0.6667, 0.8333, 0.1845], ["N", 0.5, 0.0, 0.1845], ["N", 0.6667, 0.3333, 0.1845], ["N", 0.8333, 0.6667, 0.1845], ["N", 0.8333, 0.1667, 0.1845], ["Ga", 0.0, 0.5, 0.2274], ["Ga", 0.1667, 0.8333, 0.2274], ["Ga", 0.0, 0.0, 0.2274], ["Ga", 0.1667, 0.3333, 0.2274], ["Ga", 0.3333, 0.6667, 0.2274], ["Ga", 0.3333, 0.1667, 0.2274], ["Ga", 0.5, 0.5, 0.2274], ["Ga", 0.6667, 0.8333, 0.2274], ["Ga", 0.5, 0.0, 0.2274], ["Ga", 0.6667, 0.3333, 0.2274], ["Ga", 0.8333, 0.6667, 0.2274], ["Ga", 0.8333, 0.1667, 0.2274], ["N", 0.1667, 0.6667, 0.2414], ["N", 0.3333, 1.0, 0.2414], ["N", 0.1667, 0.1667, 0.2414], ["N", 0.3333, 0.5, 0.2414], ["N", 0.5, 0.8333, 0.2414], ["N", 0.5, 0.3333, 0.2414], ["N", 0.6667, 0.6667, 0.2414], ["N", 0.8333, 1.0, 0.2414], ["N", 0.6667, 0.1667, 0.2414], ["N", 0.8333, 0.5, 0.2414], ["N", 0.0, 0.8333, 0.2414], ["N", 1.0, 0.3333, 0.2414], ["H", 0.3333, 1.0, 0.2637], ["H", 0.1667, 0.1667, 0.2637], ["H", 0.3333, 0.5, 0.2637], ["H", 0.5, 0.8333, 0.2637], ["H", 0.6667, 0.6667, 0.2637], ["H", 0.6667, 0.1667, 0.2637], ["H", 0.8333, 0.5, 0.2637], ["H", 0.0, 0.8333, 0.2637], ["H", 1.0, 0.3333, 0.2637], ["N", 0.4437, 0.1237, 0.8641], ["O", 0.7934, 0.8208, 0.7004], ["O", 0.7185, 0.8857, 0.8549], ["N", 0.7921, 0.056, 0.7037], ["O", 0.3672, 0.596, 0.7958], ["N", 0.5957, 0.1736, 0.709], ["Al", 0.282, 0.8427, 0.772], ["Al", 0.544, 0.1731, 0.6689], ["Al", 0.1172, 0.4099, 0.8455], ["O", 0.6656, 0.8279, 0.965], ["O", 0.6136, 0.9382, 0.7597], ["O", 0.8532, 0.4583, 0.7493], ["N", 0.1958, 0.8383, 0.6575], ["Al", 0.3959, 0.1421, 0.7662], ["N", 0.9857, 0.3511, 0.9151], ["Si", 0.0128, 0.5063, 0.9273], ["O", 0.3593, 0.7131, 0.6551], ["Al", 0.1077, 0.0059, 0.9342], ["O", 0.0132, 0.51, 0.9621], ["Al", 0.5156, 0.7567, 0.775], ["O", 0.5501, 0.8121, 0.7059], ["N", 0.7037, 0.6305, 0.8485], ["Al", 0.9813, 0.42, 0.7351], ["O", 0.3518, 0.8605, 0.7023], ["O", 0.1775, 0.343, 0.961], ["Al", 0.8779, 0.5944, 0.7243], ["N", 0.6244, 0.0641, 0.8409], ["O", 0.9228, 0.3221, 0.8552], ["Si", 0.36, 0.0042, 0.9491], ["O", 0.8951, 0.5401, 0.9149], ["Si", 0.935, 0.1167, 0.7307], ["O", 0.3085, 0.6133, 0.963], ["N", 0.5044, 0.499, 0.6595], ["O", 0.5696, 0.8008, 0.8129], ["Si", 0.9446, 0.0109, 0.7943], ["N", 0.4647, 0.3193, 0.8994], ["Al", 0.7149, 0.3824, 0.7747], ["N", 0.7392, 0.5383, 0.7944], ["Al", 0.4629, 0.6577, 0.6785], ["N", 0.8104, 0.1476, 0.9562], ["Si", 0.3668, 0.3344, 0.6707], ["N", 0.8221, 0.0594, 0.8057], ["Al", 0.2519, 0.7646, 0.8445], ["Si", 0.6805, 0.9576, 0.8275], ["Al", 0.8338, 0.799, 0.8377], ["O", 0.2909, 0.823, 0.8088], ["Al", 0.6378, 0.6634, 0.8832], ["O", 0.2164, 0.3139, 0.657], ["N", 0.2148, 0.3101, 0.8531], ["Si", 0.3558, 0.1389, 0.8929], ["Si", 0.2247, 0.4537, 0.7828], ["Al", 0.8733, 0.3551, 0.6628], ["N", 0.5002, 0.0054, 0.6534], ["Si", 0.7794, 0.6915, 0.777], ["N", 0.0291, 0.0036, 0.6575], ["N", 0.9156, 0.2214, 0.6521], ["N", 0.0835, 0.2148, 0.7112], ["Al", 0.3562, 0.413, 0.8816], ["O", 0.3918, 0.3253, 0.7068], ["Si", 0.8664, 0.6657, 0.9255], ["Al", 0.0372, 0.1797, 0.6717], ["Al", 0.6538, 0.6898, 0.9432], ["N", 0.7269, 0.8464, 0.9112], ["N", 0.2675, 0.8359, 0.9613], ["Al", 0.5159, 0.0118, 0.8766], ["N", 0.1821, 0.0768, 0.8935], ["N", 0.4625, 0.6037, 0.8677], ["Al", 0.6068, 0.2908, 0.8795], ["O", 0.3616, 0.7489, 0.7526], ["Si", 0.8725, 0.2437, 0.8895], ["Al", 0.5661, 0.4162, 0.9338], ["Al", 0.4845, 0.9178, 0.7301], ["N", 0.6748, 0.3527, 0.8427], ["Al", 0.1898, 0.003, 0.6729], ["Al", 0.0783, 0.8845, 0.882], ["Al", 0.4893, 0.6109, 0.8283], ["O", 0.1052, 0.4002, 0.8074], ["N", 0.6953, 0.3499, 0.6548], ["N", 0.6508, 0.3366, 0.9542], ["Al", 0.6801, 0.1962, 0.9415], ["N", 0.4861, 0.5091, 0.9572], ["N", 0.272, 0.0873, 0.958], ["Al", 0.6943, 0.521, 0.6688], ["Si", 0.3622, 0.8623, 0.667], ["Al", 0.1855, 0.9617, 0.8129], ["Al", 0.0809, 0.1215, 0.8628], ["Al", 0.7406, 0.1096, 0.7759], ["Al", 0.2832, 0.2549, 0.815], ["O", 0.8765, 0.7209, 0.748], ["Al", 0.3477, 0.6568, 0.8884], ["O", 0.8113, 0.6806, 0.9596], ["O", 0.1666, 0.6382, 0.9171], ["N", 0.5369, 0.3258, 0.7583], ["O", 0.3381, 0.5563, 0.7044], ["N", 0.0971, 0.0771, 0.8163], ["Al", 0.2488, 0.6146, 0.7255], ["N", 0.8613, 0.2153, 0.7459], ["Si", 0.6548, 0.4863, 0.8279], ["N", 0.3586, 0.1284, 0.8059], ["O", 0.521, 0.0515, 0.9604], ["O", 0.8019, 0.684, 0.65], ["N", 0.3643, 0.177, 0.6601], ["Si", 0.8294, 0.9458, 0.8839], ["O", 0.9271, 0.6713, 0.6893], ["O", 0.3891, 0.0284, 0.9134], ["Al", 0.7727, 0.2561, 0.8308], ["N", 0.293, 0.3524, 0.7716], ["O", 0.1523, 0.4797, 0.7539], ["Si", 0.7041, 0.8903, 0.6904], ["N", 0.0827, 0.5977, 0.7153], ["O", 0.3944, 0.8321, 0.8686], ["O", 0.1476, 0.8503, 0.8488], ["N", 0.4801, 0.4364, 0.8179], ["Si", 0.2941, 0.7267, 0.9407], ["O", 0.6422, 0.8233, 0.657], ["O", 0.4271, 0.7798, 0.9198], ["O", 0.6045, 0.6495, 0.7684], ["O", 0.8754, 0.3428, 0.7008], ["Al", 0.559, 0.3259, 0.7197], ["N", 0.6927, 0.1899, 0.8981], ["Si", 0.7571, 0.1877, 0.7135], ["Al", 0.9228, 0.8258, 0.6788], ["O", 0.1409, 0.8794, 0.7746], ["N", 0.9222, 0.1201, 0.8863], ["Al", 0.7912, 0.9721, 0.9444], ["N", 0.8595, 0.831, 0.7996], ["N", 0.689, 0.5892, 0.9136], ["N", 0.6913, 0.2281, 0.7939], ["O", 0.4127, 0.997, 0.7554], ["O", 0.2524, 0.1125, 0.7438], ["Si", 0.3214, 0.4807, 0.946], ["Al", 0.0748, 0.6621, 0.6789], ["Al", 0.0034, 0.2333, 0.9432], ["N", 0.2996, 0.4832, 0.9108], ["N", 0.9464, 0.914, 0.8655], ["N", 0.9849, 0.0487, 0.953], ["N", 0.972, 0.0293, 0.7568], ["Al", 0.0832, 0.9505, 0.7441], ["O", 0.6927, 0.4895, 0.7072], ["N", 0.0138, 0.8194, 0.9188], ["Al", 0.5175, 0.1583, 0.8259], ["Al", 0.4937, 0.4514, 0.7769], ["Al", 0.241, 0.2615, 0.7339], ["O", 0.009, 0.5246, 0.6519], ["O", 0.1994, 0.5892, 0.8567], ["O", 0.0898, 0.9248, 0.7055]]}, "structure_after_r2scan": {"lattice_angstrom": [[9.567, 5.524, 0.0], [-9.567, 5.524, 0.0], [0.0, 0.0, 45.694]], "sites_fractional": [["Ga", 0.008, 0.508, 0.6113], ["Ga", 0.1712, 0.8359, 0.6146], ["Ga", 0.0049, 0.9999, 0.6161], ["Ga", 0.1703, 0.334, 0.6147], ["Ga", 0.3397, 0.6741, 0.6129], ["Ga", 0.3394, 0.1678, 0.6154], ["Ga", 0.5045, 0.5045, 0.6165], ["Ga", 0.6694, 0.8357, 0.6154], ["Ga", 0.5075, 0.0042, 0.613], ["Ga", 0.674, 0.338, 0.6135], ["Ga", 0.8326, 0.6718, 0.6109], ["Ga", 0.8462, 0.17, 0.6144], ["N", 0.1745, 0.6734, 0.5994], ["N", 0.3361, 0.003, 0.5997], ["N", 0.1718, 0.1687, 0.6008], ["N", 0.3367, 0.5036, 0.602], ["N", 0.5059, 0.8367, 0.5994], ["N", 0.5035, 0.3372, 0.6009], ["N", 0.6621, 0.6682, 0.5991], ["N", 0.8378, 0.9983, 0.6008], ["N", 0.6763, 0.1708, 0.5998], ["N", 0.8385, 0.506, 0.5989], ["N", 0.0054, 0.8356, 0.6], ["N", 0.0116, 0.3429, 0.5985], ["Ga", 0.1679, 0.6681, 0.5568], ["Ga", 0.3334, 0.0008, 0.5573], ["Ga", 0.1673, 0.1666, 0.5579], ["Ga", 0.3337, 0.5, 0.558], ["Ga", 0.5016, 0.8342, 0.557], ["Ga", 0.5001, 0.3338, 0.5578], ["Ga", 0.6647, 0.6668, 0.557], ["Ga", 0.8337, 0.9993, 0.5579], ["Ga", 0.6683, 0.1672, 0.5574], ["Ga", 0.8335, 0.5003, 0.5566], ["Ga", 0.0014, 0.8346, 0.5573], ["Ga", 0.0016, 0.3342, 0.5567], ["N", 0.0, 0.5, 0.5432], ["N", 0.1667, 0.8333, 0.5432], ["N", 0.0, 0.0, 0.5432], ["N", 0.1667, 0.3333, 0.5432], ["N", 0.3333, 0.6667, 0.5432], ["N", 0.3333, 0.1667, 0.5432], ["N", 0.5, 0.5, 0.5432], ["N", 0.6667, 0.8333, 0.5432], ["N", 0.5, 0.0, 0.5432], ["N", 0.6667, 0.3333, 0.5432], ["N", 0.8333, 0.6667, 0.5432], ["N", 0.8333, 0.1667, 0.5432], ["Ga", 0.0, 0.5, 0.5004], ["Ga", 0.1667, 0.8333, 0.5004], ["Ga", 0.0, 0.0, 0.5004], ["Ga", 0.1667, 0.3333, 0.5004], ["Ga", 0.3333, 0.6667, 0.5004], ["Ga", 0.3333, 0.1667, 0.5004], ["Ga", 0.5, 0.5, 0.5004], ["Ga", 0.6667, 0.8333, 0.5004], ["Ga", 0.5, 0.0, 0.5004], ["Ga", 0.6667, 0.3333, 0.5004], ["Ga", 0.8333, 0.6667, 0.5004], ["Ga", 0.8333, 0.1667, 0.5004], ["N", 0.1667, 0.6667, 0.4863], ["N", 0.3333, 1.0, 0.4863], ["N", 0.1667, 0.1667, 0.4863], ["N", 0.3333, 0.5, 0.4863], ["N", 0.5, 0.8333, 0.4863], ["N", 0.5, 0.3333, 0.4863], ["N", 0.6667, 0.6667, 0.4863], ["N", 0.8333, 1.0, 0.4863], ["N", 0.6667, 0.1667, 0.4863], ["N", 0.8333, 0.5, 0.4863], ["N", 0.0, 0.8333, 0.4863], ["N", 1.0, 0.3333, 0.4863], ["Ga", 0.1667, 0.6667, 0.4435], ["Ga", 0.3333, 1.0, 0.4435], ["Ga", 0.1667, 0.1667, 0.4435], ["Ga", 0.3333, 0.5, 0.4435], ["Ga", 0.5, 0.8333, 0.4435], ["Ga", 0.5, 0.3333, 0.4435], ["Ga", 0.6667, 0.6667, 0.4435], ["Ga", 0.8333, 1.0, 0.4435], ["Ga", 0.6667, 0.1667, 0.4435], ["Ga", 0.8333, 0.5, 0.4435], ["Ga", 0.0, 0.8333, 0.4435], ["Ga", 1.0, 0.3333, 0.4435], ["N", 0.0, 0.5, 0.4295], ["N", 0.1667, 0.8333, 0.4295], ["N", 0.0, 0.0, 0.4295], ["N", 0.1667, 0.3333, 0.4295], ["N", 0.3333, 0.6667, 0.4295], ["N", 0.3333, 0.1667, 0.4295], ["N", 0.5, 0.5, 0.4295], ["N", 0.6667, 0.8333, 0.4295], ["N", 0.5, 0.0, 0.4295], ["N", 0.6667, 0.3333, 0.4295], ["N", 0.8333, 0.6667, 0.4295], ["N", 0.8333, 0.1667, 0.4295], ["Ga", 0.0, 0.5, 0.3867], ["Ga", 0.1667, 0.8333, 0.3867], ["Ga", 0.0, 0.0, 0.3867], ["Ga", 0.1667, 0.3333, 0.3867], ["Ga", 0.3333, 0.6667, 0.3867], ["Ga", 0.3333, 0.1667, 0.3867], ["Ga", 0.5, 0.5, 0.3867], ["Ga", 0.6667, 0.8333, 0.3867], ["Ga", 0.5, 0.0, 0.3867], ["Ga", 0.6667, 0.3333, 0.3867], ["Ga", 0.8333, 0.6667, 0.3867], ["Ga", 0.8333, 0.1667, 0.3867], ["N", 0.1667, 0.6667, 0.3727], ["N", 0.3333, 1.0, 0.3727], ["N", 0.1667, 0.1667, 0.3727], ["N", 0.3333, 0.5, 0.3727], ["N", 0.5, 0.8333, 0.3727], ["N", 0.5, 0.3333, 0.3727], ["N", 0.6667, 0.6667, 0.3727], ["N", 0.8333, 1.0, 0.3727], ["N", 0.6667, 0.1667, 0.3727], ["N", 0.8333, 0.5, 0.3727], ["N", 0.0, 0.8333, 0.3727], ["N", 1.0, 0.3333, 0.3727], ["H", 0.3333, 1.0, 0.3504], ["H", 0.1667, 0.1667, 0.3504], ["H", 0.3333, 0.5, 0.3504], ["H", 0.5, 0.8333, 0.3504], ["H", 0.6667, 0.6667, 0.3504], ["H", 0.6667, 0.1667, 0.3504], ["H", 0.8333, 0.5, 0.3504], ["H", 0.0, 0.8333, 0.3504], ["H", 1.0, 0.3333, 0.3504], ["Ga", 0.993, 0.4948, 0.0015], ["Ga", 0.1732, 0.8287, 0.9984], ["Ga", 0.9954, 0.0051, 0.9957], ["Ga", 0.1624, 0.3301, 0.0033], ["Ga", 0.3262, 0.6602, 0.0038], ["Ga", 0.318, 0.1536, 0.9973], ["Ga", 0.4939, 0.4939, 0.9999], ["Ga", 0.6617, 0.8276, 0.0051], ["Ga", 0.5001, 0.0022, 0.0018], ["Ga", 0.6567, 0.3325, 0.9957], ["Ga", 0.8319, 0.6664, 0.0002], ["Ga", 0.8222, 0.159, 0.9987], ["N", 0.1601, 0.6604, 0.0154], ["N", 0.3318, 0.9974, 0.0149], ["N", 0.1599, 0.1621, 0.0139], ["N", 0.3303, 0.4959, 0.0157], ["N", 0.4936, 0.8309, 0.0146], ["N", 0.488, 0.3243, 0.0126], ["N", 0.6623, 0.659, 0.0151], ["N", 0.8306, 0.9978, 0.0145], ["N", 0.6649, 0.1702, 0.014], ["N", 0.8262, 0.4971, 0.0133], ["N", 0.0035, 0.8367, 0.0105], ["N", 0.9921, 0.3262, 0.0139], ["Ga", 0.1652, 0.6666, 0.0575], ["Ga", 0.333, 0.0003, 0.0568], ["Ga", 0.1662, 0.1649, 0.0565], ["Ga", 0.3338, 0.4991, 0.0579], ["Ga", 0.4989, 0.834, 0.0576], ["Ga", 0.4983, 0.3311, 0.0555], ["Ga", 0.6661, 0.6644, 0.0574], ["Ga", 0.8352, 0.0016, 0.0568], ["Ga", 0.6673, 0.1685, 0.0564], ["Ga", 0.8312, 0.4989, 0.0562], ["Ga", 0.0013, 0.835, 0.0551], ["Ga", 0.9983, 0.332, 0.0568], ["N", 0.0, 0.5, 0.0708], ["N", 0.1667, 0.8333, 0.0708], ["N", 0.0, 0.0, 0.0708], ["N", 0.1667, 0.3333, 0.0708], ["N", 0.3333, 0.6667, 0.0708], ["N", 0.3333, 0.1667, 0.0708], ["N", 0.5, 0.5, 0.0708], ["N", 0.6667, 0.8333, 0.0708], ["N", 0.5, 0.0, 0.0708], ["N", 0.6667, 0.3333, 0.0708], ["N", 0.8333, 0.6667, 0.0708], ["N", 0.8333, 0.1667, 0.0708], ["Ga", 0.0, 0.5, 0.1137], ["Ga", 0.1667, 0.8333, 0.1137], ["Ga", 0.0, 0.0, 0.1137], ["Ga", 0.1667, 0.3333, 0.1137], ["Ga", 0.3333, 0.6667, 0.1137], ["Ga", 0.3333, 0.1667, 0.1137], ["Ga", 0.5, 0.5, 0.1137], ["Ga", 0.6667, 0.8333, 0.1137], ["Ga", 0.5, 0.0, 0.1137], ["Ga", 0.6667, 0.3333, 0.1137], ["Ga", 0.8333, 0.6667, 0.1137], ["Ga", 0.8333, 0.1667, 0.1137], ["N", 0.1667, 0.6667, 0.1277], ["N", 0.3333, 1.0, 0.1277], ["N", 0.1667, 0.1667, 0.1277], ["N", 0.3333, 0.5, 0.1277], ["N", 0.5, 0.8333, 0.1277], ["N", 0.5, 0.3333, 0.1277], ["N", 0.6667, 0.6667, 0.1277], ["N", 0.8333, 1.0, 0.1277], ["N", 0.6667, 0.1667, 0.1277], ["N", 0.8333, 0.5, 0.1277], ["N", 0.0, 0.8333, 0.1277], ["N", 1.0, 0.3333, 0.1277], ["Ga", 0.1667, 0.6667, 0.1705], ["Ga", 0.3333, 1.0, 0.1705], ["Ga", 0.1667, 0.1667, 0.1705], ["Ga", 0.3333, 0.5, 0.1705], ["Ga", 0.5, 0.8333, 0.1705], ["Ga", 0.5, 0.3333, 0.1705], ["Ga", 0.6667, 0.6667, 0.1705], ["Ga", 0.8333, 1.0, 0.1705], ["Ga", 0.6667, 0.1667, 0.1705], ["Ga", 0.8333, 0.5, 0.1705], ["Ga", 0.0, 0.8333, 0.1705], ["Ga", 1.0, 0.3333, 0.1705], ["N", 0.0, 0.5, 0.1845], ["N", 0.1667, 0.8333, 0.1845], ["N", 0.0, 0.0, 0.1845], ["N", 0.1667, 0.3333, 0.1845], ["N", 0.3333, 0.6667, 0.1845], ["N", 0.3333, 0.1667, 0.1845], ["N", 0.5, 0.5, 0.1845], ["N", 0.6667, 0.8333, 0.1845], ["N", 0.5, 0.0, 0.1845], ["N", 0.6667, 0.3333, 0.1845], ["N", 0.8333, 0.6667, 0.1845], ["N", 0.8333, 0.1667, 0.1845], ["Ga", 0.0, 0.5, 0.2274], ["Ga", 0.1667, 0.8333, 0.2274], ["Ga", 0.0, 0.0, 0.2274], ["Ga", 0.1667, 0.3333, 0.2274], ["Ga", 0.3333, 0.6667, 0.2274], ["Ga", 0.3333, 0.1667, 0.2274], ["Ga", 0.5, 0.5, 0.2274], ["Ga", 0.6667, 0.8333, 0.2274], ["Ga", 0.5, 0.0, 0.2274], ["Ga", 0.6667, 0.3333, 0.2274], ["Ga", 0.8333, 0.6667, 0.2274], ["Ga", 0.8333, 0.1667, 0.2274], ["N", 0.1667, 0.6667, 0.2414], ["N", 0.3333, 1.0, 0.2414], ["N", 0.1667, 0.1667, 0.2414], ["N", 0.3333, 0.5, 0.2414], ["N", 0.5, 0.8333, 0.2414], ["N", 0.5, 0.3333, 0.2414], ["N", 0.6667, 0.6667, 0.2414], ["N", 0.8333, 1.0, 0.2414], ["N", 0.6667, 0.1667, 0.2414], ["N", 0.8333, 0.5, 0.2414], ["N", 0.0, 0.8333, 0.2414], ["N", 1.0, 0.3333, 0.2414], ["H", 0.3333, 1.0, 0.2637], ["H", 0.1667, 0.1667, 0.2637], ["H", 0.3333, 0.5, 0.2637], ["H", 0.5, 0.8333, 0.2637], ["H", 0.6667, 0.6667, 0.2637], ["H", 0.6667, 0.1667, 0.2637], ["H", 0.8333, 0.5, 0.2637], ["H", 0.0, 0.8333, 0.2637], ["H", 1.0, 0.3333, 0.2637], ["N", 0.428, 0.1116, 0.8642], ["O", 0.7832, 0.8133, 0.7003], ["O", 0.7038, 0.8703, 0.855], ["N", 0.7769, 0.0455, 0.7043], ["O", 0.3493, 0.5826, 0.7955], ["N", 0.5848, 0.1677, 0.7094], ["Al", 0.2659, 0.8291, 0.7726], ["Al", 0.5366, 0.1693, 0.6693], ["Al", 0.1011, 0.3953, 0.8457], ["O", 0.6598, 0.8208, 0.9653], ["O", 0.597, 0.9241, 0.7598], ["O", 0.8388, 0.4465, 0.7504], ["N", 0.1868, 0.8322, 0.6578], ["Al", 0.3791, 0.128, 0.7664], ["N", 0.9744, 0.3406, 0.9147], ["Si", 0.0019, 0.4955, 0.9273], ["O", 0.3528, 0.7085, 0.6551], ["Al", 0.0976, 0.9964, 0.934], ["O", 0.0051, 0.4984, 0.9622], ["Al", 0.4993, 0.7437, 0.7751], ["O", 0.5381, 0.7984, 0.7054], ["N", 0.704, 0.6151, 0.8507], ["Al", 0.965, 0.4076, 0.7361], ["O", 0.3423, 0.8523, 0.7023], ["O", 0.1696, 0.3358, 0.9612], ["Al", 0.8694, 0.5841, 0.7252], ["N", 0.6074, 0.0489, 0.8414], ["O", 0.9063, 0.3078, 0.8551], ["Si", 0.3512, 0.9948, 0.949], ["O", 0.8844, 0.5302, 0.9155], ["Si", 0.9202, 0.1055, 0.731], ["O", 0.3004, 0.6057, 0.963], ["N", 0.498, 0.4964, 0.6606], ["O", 0.5525, 0.7854, 0.8131], ["Si", 0.9268, 0.997, 0.7945], ["N", 0.4529, 0.309, 0.8996], ["Al", 0.6986, 0.3681, 0.7752], ["N", 0.7232, 0.5255, 0.7945], ["Al", 0.4479, 0.6455, 0.6794], ["N", 0.8019, 0.1397, 0.9562], ["Si", 0.3602, 0.3306, 0.6712], ["N", 0.8037, 0.0441, 0.8059], ["Al", 0.2338, 0.7486, 0.8441], ["Si", 0.6631, 0.942, 0.828], ["Al", 0.821, 0.7842, 0.8382], ["O", 0.2768, 0.7976, 0.8083], ["Al", 0.6263, 0.6479, 0.8829], ["O", 0.21, 0.3095, 0.6574], ["N", 0.2015, 0.298, 0.8532], ["Si", 0.3426, 0.1285, 0.893], ["Si", 0.2076, 0.4395, 0.7829], ["Al", 0.8676, 0.3492, 0.6634], ["N", 0.4919, 0.0011, 0.6538], ["Si", 0.764, 0.6789, 0.7771], ["N", 0.0229, 0.999, 0.6578], ["N", 0.9092, 0.216, 0.6525], ["N", 0.07, 0.2029, 0.7117], ["Al", 0.3433, 0.4014, 0.8817], ["O", 0.3796, 0.3175, 0.7074], ["Si", 0.8561, 0.6562, 0.9257], ["Al", 0.03, 0.1739, 0.6719], ["Al", 0.6454, 0.6831, 0.943], ["N", 0.7172, 0.8361, 0.9117], ["N", 0.2586, 0.8269, 0.9612], ["Al", 0.4966, 0.9972, 0.8764], ["N", 0.1693, 0.0661, 0.8937], ["N", 0.4513, 0.5923, 0.8677], ["Al", 0.5917, 0.2772, 0.8792], ["O", 0.3462, 0.736, 0.7523], ["Si", 0.8581, 0.2322, 0.8895], ["Al", 0.5568, 0.407, 0.9339], ["Al", 0.4697, 0.9039, 0.7306], ["N", 0.6558, 0.336, 0.8421], ["Al", 0.1816, 0.9969, 0.6735], ["Al", 0.0653, 0.8735, 0.8817], ["Al", 0.4627, 0.596, 0.8278], ["O", 0.0888, 0.3859, 0.8075], ["N", 0.6912, 0.3469, 0.6555], ["N", 0.6399, 0.3269, 0.9547], ["Al", 0.6706, 0.1881, 0.9413], ["N", 0.4778, 0.5016, 0.9574], ["N", 0.2632, 0.0778, 0.9582], ["Al", 0.7005, 0.5236, 0.6706], ["Si", 0.3541, 0.8566, 0.6671], ["Al", 0.1657, 0.9524, 0.8129], ["Al", 0.066, 0.1089, 0.8627], ["Al", 0.7232, 0.095, 0.776], ["Al", 0.2674, 0.244, 0.815], ["O", 0.8644, 0.7106, 0.7484], ["Al", 0.3346, 0.6455, 0.8883], ["O", 0.8036, 0.6728, 0.9599], ["O", 0.1558, 0.627, 0.917], ["N", 0.5205, 0.3125, 0.759], ["O", 0.3179, 0.5452, 0.7043], ["N", 0.0796, 0.0669, 0.8165], ["Al", 0.2303, 0.6029, 0.7259], ["N", 0.847, 0.2041, 0.7465], ["Si", 0.6416, 0.4754, 0.8284], ["N", 0.3416, 0.1161, 0.8062], ["O", 0.5122, 0.0425, 0.9603], ["O", 0.7962, 0.6844, 0.6495], ["N", 0.3576, 0.1732, 0.6605], ["Si", 0.8155, 0.9337, 0.8838], ["O", 0.9055, 0.6541, 0.6887], ["O", 0.3778, 0.0182, 0.9133], ["Al", 0.7553, 0.2391, 0.8306], ["N", 0.2771, 0.3385, 0.7723], ["O", 0.1355, 0.466, 0.7539], ["Si", 0.6931, 0.8818, 0.6901], ["N", 0.0651, 0.592, 0.7169], ["O", 0.3744, 0.8179, 0.8688], ["O", 0.1329, 0.839, 0.848], ["N", 0.4671, 0.4294, 0.8183], ["Si", 0.2833, 0.7168, 0.9404], ["O", 0.6401, 0.8254, 0.6563], ["O", 0.416, 0.7693, 0.9196], ["O", 0.5893, 0.6373, 0.7681], ["O", 0.8651, 0.3336, 0.7014], ["Al", 0.5466, 0.3173, 0.7204], ["N", 0.68, 0.1811, 0.8983], ["Si", 0.744, 0.1781, 0.714], ["Al", 0.9133, 0.8198, 0.6788], ["O", 0.1264, 0.8684, 0.7753], ["N", 0.907, 0.108, 0.8865], ["Al", 0.7837, 0.964, 0.9441], ["N", 0.8433, 0.8173, 0.8], ["N", 0.6785, 0.5796, 0.9143], ["N", 0.672, 0.2115, 0.794], ["O", 0.396, 0.983, 0.7556], ["O", 0.236, 0.0997, 0.7439], ["Si", 0.3138, 0.473, 0.946], ["Al", 0.0634, 0.6565, 0.6797], ["Al", 0.9952, 0.2259, 0.9429], ["N", 0.289, 0.4734, 0.911], ["N", 0.9341, 0.9044, 0.8655], ["N", 0.9776, 0.0425, 0.9532], ["N", 0.9548, 0.0157, 0.757], ["Al", 0.066, 0.9366, 0.7443], ["O", 0.6812, 0.4802, 0.7087], ["N", 0.0034, 0.8097, 0.9187], ["Al", 0.5016, 0.146, 0.826], ["Al", 0.4804, 0.4401, 0.7774], ["Al", 0.2273, 0.2502, 0.7342], ["O", 0.0032, 0.5195, 0.6527], ["O", 0.1845, 0.5742, 0.857], ["O", 0.0754, 0.9094, 0.7055]]}, "definitions": "The barrier for holes is the channel's valence edge less the insulator's, and that for electrons is the insulator's conduction edge less the channel's. By our own rule, the glass's valence edge passes over one filled level for every 20 anions, which in oxides usually puts it 0.2 to 0.7 eV under the highest, and with nitrogen can put it further. Its conduction edge passes over up to as many empty levels that are spread over fewer than ten atoms.", "run_times": ["r²SCAN and HSE06 on the channel's crystal (4 atoms): 11 s on 16 vCPUs (Intel Xeon).", "melt, quench and vibrations of the glass with PET-MAD, 6 runs (130 atoms): 1,244 to 4,023 s each on 4 vCPUs (AMD EPYC, Intel Xeon).", "r²SCAN relaxation of the glass in the DFT code, 6 runs (130 atoms): 96 to 415 s each on 16 vCPUs (AMD EPYC, Intel Xeon).", "levels of the glass in the DFT code, once with HSE06 and twice with dielectric-dependent PBE0, 6 runs (130 atoms): 107 to 414 s each on 16 vCPUs (AMD EPYC, Intel Xeon).", "melt and quench of the insulator on the channel with PET-MAD, 10 runs (314 atoms): 701 to 1,709 s each on 16 vCPUs (AMD EPYC, Intel Xeon).", "r²SCAN relaxation of the stack in the DFT code, 10 runs (404 atoms): 307 to 1,190 s each on 16 vCPUs (AMD EPYC, Intel Xeon)."]}